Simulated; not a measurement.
{"formula": "Sr2CoGe2O7", "space_group": "P-42_1m", "property": "electric field gradients and quadrupole couplings", "method": {"name": "r²SCAN+U (U = 2.3 eV on Co)", "program": "dft", "known_error": "In our tests on 74 crystals, none a known magnet or with a U, 83 quadrupole couplings lay typically 10% from the measured ones, but small ones can be far off, and in four salts with nearly degenerate d orbitals Fe's Mössbauer splittings were mostly 1.6 to 3 times too large."}, "notes": ["The gradients are for atoms at rest. Vzz is the tensor's principal value of largest size. A coupling is the size of eQVzz/h, for the isotope's tabulated quadrupole moment Q (Stone, IAEA, INDC(NDS)-0833, 2021). A site's number counts its element's sites in the structure's order.", "The gradients are those of the magnetic state, whose order, uneven filling of the orbitals or slight distortion can give a site a gradient or an asymmetry that the structure's symmetry forbids. Where it makes a site's atoms differ, the largest is given. An NQR line leaves out the hyperfine field of that order, which would split it.", "The remaining notes are on the crystal's structure and ground state.", "In our tests on oxides, the gap in r²SCAN with a U missed measured ones by 0.5 eV on average, and was about as often too wide as too narrow.", "r²SCAN+U can choose the wrong magnetic order, or give one to a crystal that really has none."], "caution": "Some of these results are doubtful; see the notes after them.", "structure": {"cell": {"a": 8.182, "c": 5.328}, "sites": [["Sr", "4e", 0.1653, 0.6653, 0.4933], ["Co", "2a", 0, 0, 0], ["Ge", "4e", 0.3574, 0.8574, 0.0496], ["O", "2c", 0, 0.5, 0.8179], ["O", "4e", 0.3615, 0.8615, 0.7264], ["O", "8f", 0.0815, 0.1798, 0.7909]], "relaxed_in": "r²SCAN+U (U = 2.3 eV on Co)", "starting_structure": "a measured one from the Crystallography Open Database"}, "values": {"sites": {"Sr": {"Vzz_1e21_V_per_m2": -6.48, "asymmetry": 0.18, "isotope": "87Sr", "quadrupole_coupling_size_MHz": 47.8, "highest_NQR_line_MHz": 7.94}, "Co": {"Vzz_1e21_V_per_m2": 2.37, "asymmetry": 0.0, "Vzz_axis": "along c", "isotope": "59Co", "quadrupole_coupling_size_MHz": 24.0, "highest_NQR_line_MHz": 5.15}, "Ge": {"Vzz_1e21_V_per_m2": 9.29, "asymmetry": 0.81, "isotope": "73Ge", "quadrupole_coupling_size_MHz": 44.0, "highest_NQR_line_MHz": 6.94}, "O1": {"Vzz_1e21_V_per_m2": 8.52, "asymmetry": 0.57, "isotope": "17O", "quadrupole_coupling_size_MHz": 5.28, "highest_NQR_line_MHz": 1.5}, "O2": {"Vzz_1e21_V_per_m2": 9.75, "asymmetry": 0.03, "isotope": "17O", "quadrupole_coupling_size_MHz": 6.04, "highest_NQR_line_MHz": 1.81}, "O3": {"Vzz_1e21_V_per_m2": 7.93, "asymmetry": 0.37, "isotope": "17O", "quadrupole_coupling_size_MHz": 4.91, "highest_NQR_line_MHz": 1.44}}}, "ground_state": {"method": "r²SCAN+U", "program": "dft", "energy_above_hull_meV_per_atom": 0, "magnetic_order": "antiferromagnetic"}, "notes_on_the_results": {"notes": ["By Löwdin's projections, Co's d orbitals hold 7.25 electrons, and dxy + dx²−y² − (dxz + dyz)/2 − dz² is +0.02, with z along the axis of Vzz. These counts move charge from anions to cations, so they compare only between sites with like neighbours, and to about 0.03 electron. A positive imbalance makes Vzz more positive, but uneven p orbitals, which aren't counted, often outweigh it.", "Where the asymmetry is near 1, Vzz's sign and axis say little.", "The remaining notes are on the crystal's structure and ground state.", "One compound that might be among its lowest competing phases, Co₂₉Ge₁₃O₅₆ (from the Materials Project, space group R3, with 98 atoms in its primitive cell), went uncalculated, so the energy above the hull may be too low.", "The electrons with a U may settle in several states, and this is the lowest that a search found in this cell."]}, "run_times": {"this_property": ["r²SCAN+U single point with electric field gradients (24 atoms, 175 k-points, spin-polarised): 37 s on 16 vCPUs (AMD EPYC).", "r²SCAN+U single point (24 atoms, 175 k-points, spin-polarised): 62 s on 16 vCPUs (Intel Xeon).", "Together these used 26 vCPU-minutes."]}}